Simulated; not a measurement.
{"formula": "CeYAl2O6", "space_group": "Imm2", "property": "effective masses", "method": {"name": "r²SCAN+U without spin–orbit coupling or phonons, as the bare bands' conductivity masses, averaged over each edge's carriers at 300 K", "program": "The DFT code and BoltzTraP2 26.3.1"}, "notes": ["A carrier's mass is the harmonic mean over directions.", "The distance to the next band is the least at one k-point, among the states within 0.1 eV of the edge.", "The masses are averaged over magnetic domains.", "A density-of-states mass is that of one band with both spins which would hold as many carriers.", "The moments are held in their order, which a real crystal may have lost at 300 K. Another order, even of nearly the same energy, can halve or double a heavy mass.", "Values are capped at 50 mₑ. A heavier mass is only rough, and the interpolation's noise can make it far too light.", "These masses can depend strongly on the U, and with the same U two codes differed by a quarter in one of our tests. Real carriers in such a crystal may hop as small polarons, which are left out.", "The remaining notes are on the crystal's structure and ground state.", "In our tests on UO₂, CeO₂ and CeF₃, the gap in r²SCAN+U was about 1 to 3 eV too narrow (against the measured gaps in Chen and Kaltsoyannis, J. Phys. Chem. C 126, 11426, 2022; Lukens et al., Chemical Science, 2023; and Itoh et al., Journal of Luminescence, 2009).", "r²SCAN+U can choose the wrong magnetic order, or give one to a crystal that really has none."], "caution": "Some of these results are doubtful; see the notes after them.", "values": {"electron_mass_mₑ": 12, "electron_masses_by_direction_mₑ": {"along b": 10, "along c": 13, "along a": 14}, "electron_density_of_states_mass_mₑ": 3.3, "effective_density_of_conduction_states_at_300_K_per_cm3": 1.5e+20, "conduction_bottom_at": "Γ", "distance_to_the_next_conduction_band_of_its_spin_eV": 0.04, "distance_to_the_conduction_bottom_of_the_other_spin_eV": 0.19, "hole_mass_mₑ": "over 50", "hole_masses_by_direction_mₑ": {"along a": "over 50", "along b": "over 50", "along c": "over 50"}, "hole_density_of_states_mass_mₑ": 25, "effective_density_of_valence_states_at_300_K_per_cm3": 3.2e+21, "valence_top_at": "Γ", "distance_to_the_next_valence_band_of_its_spin_eV": 2.68, "distance_to_the_valence_top_of_the_other_spin_eV": 2.7}, "structure": {"cell": {"a": 5.287, "b": 7.466, "c": 5.305}, "sites": [["Ce", "2a", 0, 0, 0], ["Y", "2b", 0, 0.5, 0.0154], ["Al", "4d", 0, 0.2498, 0.5019], ["O", "2a", 0, 0, 0.4402], ["O", "2b", 0, 0.5, 0.5841], ["O", "8e", 0.2425, 0.2888, 0.2431]], "relaxed_in": "r²SCAN+U (U = 1 eV on Ce)", "starting_structure": "a guess, made by putting other elements into another crystal's structure, and relaxing or resizing it with learned potentials"}, "ground_state": {"method": "r²SCAN+U", "program": "dft", "energy_above_hull_meV_per_atom": 25, "magnetic_order": "ferromagnetic", "kind_of_order_is_decided_in_this_method": false}, "notes_on_the_results": {"notes": ["Holes, whose edge lies at Γ: 87 mₑ along a, 100 along b and 120 along c, with a harmonic mean of 100. Their density-of-states mass, that of one band with both spins which would hold as many carriers as all their valleys do, is 25.3 mₑ. At the edge's own wavevector, the next band of its spin lies 2.73 eV lower. Among the states within 0.1 eV of the edge, that vertical distance falls to about 2.68 eV. The other spin's edge lies about 2.70 eV lower.", "The gap of these bands, 1.85 eV, is well under HSE06's, 3.50, so their edges may be other states than the real ones, or have other shapes.", "The conduction band may be cerium's 4f, which r²SCAN misplaces.", "The remaining notes are on the crystal's structure and ground state.", "The magnetic order is undecided, since the lowest states are too close to rank with confidence.", "The gap depends on the order: in r²SCAN+U and on the same k-points, another state, with opposed spins and no net moment, has a gap that is 0.09 eV wider."], "on_the_method": {"known_error": "We have no test on magnets or on bands as narrow as its electrons' and holes', whose masses depend strongly on the functional and the U, and whose real carriers often hop as small polarons."}}, "run_times": {"this_property": ["r²SCAN+U single point with band energies, 6 runs (10 atoms, 384 k-points, spin-polarised): from 11 s (bands at 1 k-point) to 64 s (bands at 320 k-points) on 16 vCPUs, summing to 3.5 min.", "BoltzTraP2, band interpolation and Boltzmann transport (10 atoms, 6 bands, 313 irreducible k-points): 17 s on 4 vCPUs (Intel Xeon).", "Together these used 56 vCPU-minutes."]}}